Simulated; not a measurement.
{"material": "amorphous Al₀.₆Ta₀.₄O₁.₃₈N₀.₃₅ on GaN", "family": "amorphous insulators on GaN and silicon carbide", "design": {"channel": "GaN", "host": "Al", "guest": "Ta", "share": 0.4, "nitrogen": 0.2}, "what": "one periodic stack of amorphous Al₀.₆Ta₀.₄O₁.₃₈N₀.₃₅ and GaN(0001), with two interfaces", "formula": "Al27Ga120Ta18H18N137O69", "method": "Quenched from the melt with the learned potential PET-MAD, and partly relaxed in r²SCAN with the channel's inner planes held. The barriers use this stack's line-up, HSE06 edges for the channel, and dielectric-dependent PBE0 edges for the vibrating glass. The channel is two mirrored halves, whose backs are capped with hydrogen and face each other across a gap.", "check_against_measurements": {"summary": "Barriers for holes were compared with 18 photoemission values from three groups, mostly of simple oxides on GaN. A change of insulator within one group's values was 0.63 eV off, against 1.03 eV for predicting no change, but among the metal oxides alone it was hardly better than predicting no change. Barriers for electrons failed the same check (1.6 eV off, no better than no change), and oxynitrides, the interface's own dipole and the other properties are unchecked.", "properties": {"barrier for holes": {"bar": "missed, with an error in a change of 0.63 eV, where 0.5 was allowed and predicting no change gives 1.03", "least_change_taken_as_resolved": "0.65 eV"}}, "failed": {"barrier for electrons": "an error in a change of 1.63 eV, against a bar of 0.50 and 1.60 for predicting no change"}}, "known_limit": "Against 12 measured cases on GaN and SiC, ten of this method's conduction edges were within about 0.8 eV, as often high as low. MgO's was about 3 eV too low, and that of an oxide of Al and Ti 1.5 eV too high. So a change in the barrier for electrons between insulators was no better than predicting none.", "caveats": ["By our own rule, a cell is partly crystallised if its cations' strongest Bragg peak is over half a perfect crystal's. Glassy ones have 0.15 to 0.4 of it, and some lie between.", "The hybrid's gaps of these glasses can miss those of real films by about 2 eV either way. Silica's is 9.9 eV against a measured 8.9 (Afanas'ev and Stesmans, 2000), and MgO's barriers on GaN are 2.3 eV for holes and 0.1 for electrons, against a measured 1.2 and 2.8 (Supardan and colleagues, 2019)."], "against_photoemission": "This very pair wasn't compared. In the check's Al₂O₃ on GaN, the insulator's conduction edge over the channel's valence edge is 0.13 eV above the median of 3 series of measurements (whose values span 0.8 eV), and the barrier for holes is within 0.1 eV of the median of 2 series of measurements (whose values span 0.8 eV). In the check's Al₀.₆₄Ti₀.₃₆O₁.₆₈ on GaN, the insulator's conduction edge over the channel's valence edge is 1.55 eV above one group's measured value, and the barrier for holes is 0.66 eV above one group's measured value. Nitrogen moves the valence edge, and this design may miss by another amount.", "quench_ps": 13.8, "partly_crystallised": false, "strongest_bragg_peak_of_the_cations": 0.223, "barriers_ev": {"electrons": 0.879, "holes": 0.792}, "r2scan_gap_at_one_k_point_ev": 1.981, "largest_force_left_ev_angstrom": 0.086, "structure_from_learned_potential": {"lattice_angstrom": [[9.567, 5.524, 0.0], [-9.567, 5.524, 0.0], [0.0, 0.0, 46.238]], "sites_fractional": [["Ga", 0.9936, 0.4948, 0.6065], ["Ga", 0.1568, 0.823, 0.607], ["Ga", 0.0004, 0.001, 0.6079], ["Ga", 0.1617, 0.3323, 0.6054], ["Ga", 0.3263, 0.6645, 0.6068], ["Ga", 0.3299, 0.1615, 0.6077], ["Ga", 0.4952, 0.4986, 0.609], ["Ga", 0.6645, 0.8302, 0.6085], ["Ga", 0.4994, 0.9967, 0.605], ["Ga", 0.6613, 0.3338, 0.6043], ["Ga", 0.8304, 0.6658, 0.6063], ["Ga", 0.8266, 0.1617, 0.6069], ["N", 0.1613, 0.6608, 0.592], ["N", 0.3281, 0.9933, 0.5941], ["N", 0.1659, 0.1645, 0.5937], ["N", 0.3294, 0.4996, 0.5932], ["N", 0.498, 0.8292, 0.593], ["N", 0.4897, 0.3302, 0.5928], ["N", 0.6632, 0.6643, 0.5933], ["N", 0.8318, 0.9964, 0.5934], ["N", 0.6627, 0.1665, 0.5921], ["N", 0.8294, 0.5002, 0.5922], ["N", 0.9975, 0.8343, 0.5929], ["N", 0.9925, 0.328, 0.5918], ["Ga", 0.1663, 0.6657, 0.5505], ["Ga", 0.3324, 0.9991, 0.5511], ["Ga", 0.1665, 0.1661, 0.551], ["Ga", 0.3333, 0.5002, 0.5511], ["Ga", 0.5001, 0.8322, 0.5508], ["Ga", 0.4978, 0.3333, 0.5508], ["Ga", 0.666, 0.6663, 0.5512], ["Ga", 0.8332, 0.9993, 0.5512], ["Ga", 0.6669, 0.1669, 0.5502], ["Ga", 0.8335, 0.5006, 0.5503], ["Ga", 0.9997, 0.8337, 0.5508], ["Ga", 0.9989, 0.3328, 0.5504], ["N", 0.0, 0.5, 0.5368], ["N", 0.1667, 0.8333, 0.5368], ["N", 0.0, 0.0, 0.5368], ["N", 0.1667, 0.3333, 0.5368], ["N", 0.3333, 0.6667, 0.5368], ["N", 0.3333, 0.1667, 0.5368], ["N", 0.5, 0.5, 0.5368], ["N", 0.6667, 0.8333, 0.5368], ["N", 0.5, 0.0, 0.5368], ["N", 0.6667, 0.3333, 0.5368], ["N", 0.8333, 0.6667, 0.5368], ["N", 0.8333, 0.1667, 0.5368], ["Ga", 0.0, 0.5, 0.4945], ["Ga", 0.1667, 0.8333, 0.4945], ["Ga", 0.0, 0.0, 0.4945], ["Ga", 0.1667, 0.3333, 0.4945], ["Ga", 0.3333, 0.6667, 0.4945], ["Ga", 0.3333, 0.1667, 0.4945], ["Ga", 0.5, 0.5, 0.4945], ["Ga", 0.6667, 0.8333, 0.4945], ["Ga", 0.5, 0.0, 0.4945], ["Ga", 0.6667, 0.3333, 0.4945], ["Ga", 0.8333, 0.6667, 0.4945], ["Ga", 0.8333, 0.1667, 0.4945], ["N", 0.1667, 0.6667, 0.4806], ["N", 0.3333, 1.0, 0.4806], ["N", 0.1667, 0.1667, 0.4806], ["N", 0.3333, 0.5, 0.4806], ["N", 0.5, 0.8333, 0.4806], ["N", 0.5, 0.3333, 0.4806], ["N", 0.6667, 0.6667, 0.4806], ["N", 0.8333, 1.0, 0.4806], ["N", 0.6667, 0.1667, 0.4806], ["N", 0.8333, 0.5, 0.4806], ["N", 0.0, 0.8333, 0.4806], ["N", 1.0, 0.3333, 0.4806], ["Ga", 0.1667, 0.6667, 0.4383], ["Ga", 0.3333, 1.0, 0.4383], ["Ga", 0.1667, 0.1667, 0.4383], ["Ga", 0.3333, 0.5, 0.4383], ["Ga", 0.5, 0.8333, 0.4383], ["Ga", 0.5, 0.3333, 0.4383], ["Ga", 0.6667, 0.6667, 0.4383], ["Ga", 0.8333, 1.0, 0.4383], ["Ga", 0.6667, 0.1667, 0.4383], ["Ga", 0.8333, 0.5, 0.4383], ["Ga", 0.0, 0.8333, 0.4383], ["Ga", 1.0, 0.3333, 0.4383], ["N", 0.0, 0.5, 0.4245], ["N", 0.1667, 0.8333, 0.4245], ["N", 0.0, 0.0, 0.4245], ["N", 0.1667, 0.3333, 0.4245], ["N", 0.3333, 0.6667, 0.4245], ["N", 0.3333, 0.1667, 0.4245], ["N", 0.5, 0.5, 0.4245], ["N", 0.6667, 0.8333, 0.4245], ["N", 0.5, 0.0, 0.4245], ["N", 0.6667, 0.3333, 0.4245], ["N", 0.8333, 0.6667, 0.4245], ["N", 0.8333, 0.1667, 0.4245], ["Ga", 0.0, 0.5, 0.3821], ["Ga", 0.1667, 0.8333, 0.3821], ["Ga", 0.0, 0.0, 0.3821], ["Ga", 0.1667, 0.3333, 0.3821], ["Ga", 0.3333, 0.6667, 0.3821], ["Ga", 0.3333, 0.1667, 0.3821], ["Ga", 0.5, 0.5, 0.3821], ["Ga", 0.6667, 0.8333, 0.3821], ["Ga", 0.5, 0.0, 0.3821], ["Ga", 0.6667, 0.3333, 0.3821], ["Ga", 0.8333, 0.6667, 0.3821], ["Ga", 0.8333, 0.1667, 0.3821], ["N", 0.1667, 0.6667, 0.3683], ["N", 0.3333, 1.0, 0.3683], ["N", 0.1667, 0.1667, 0.3683], ["N", 0.3333, 0.5, 0.3683], ["N", 0.5, 0.8333, 0.3683], ["N", 0.5, 0.3333, 0.3683], ["N", 0.6667, 0.6667, 0.3683], ["N", 0.8333, 1.0, 0.3683], ["N", 0.6667, 0.1667, 0.3683], ["N", 0.8333, 0.5, 0.3683], ["N", 0.0, 0.8333, 0.3683], ["N", 1.0, 0.3333, 0.3683], ["H", 0.3333, 1.0, 0.3462], ["H", 0.1667, 0.1667, 0.3462], ["H", 0.3333, 0.5, 0.3462], ["H", 0.5, 0.8333, 0.3462], ["H", 0.6667, 0.6667, 0.3462], ["H", 0.6667, 0.1667, 0.3462], ["H", 0.8333, 0.5, 0.3462], ["H", 0.0, 0.8333, 0.3462], ["H", 1.0, 0.3333, 0.3462], ["Ga", 0.9978, 0.5017, 0.9966], ["Ga", 0.1649, 0.8346, 0.0016], ["Ga", 0.9962, 0.0001, 0.0014], ["Ga", 0.164, 0.3322, 0.9985], ["Ga", 0.3249, 0.6596, 0.9997], ["Ga", 0.3325, 0.1671, 0.0036], ["Ga", 0.5022, 0.4994, 0.9998], ["Ga", 0.6602, 0.8308, 0.0011], ["Ga", 0.4926, 0.9952, 0.9998], ["Ga", 0.6692, 0.3305, 0.0028], ["Ga", 0.8357, 0.67, 1.0], ["Ga", 0.8323, 0.1685, 0.9997], ["N", 0.1613, 0.6654, 0.0138], ["N", 0.3325, 0.0002, 0.0152], ["N", 0.1648, 0.1669, 0.0141], ["N", 0.3342, 0.4962, 0.0133], ["N", 0.4935, 0.8298, 0.014], ["N", 0.5027, 0.3348, 0.0145], ["N", 0.6657, 0.6665, 0.014], ["N", 0.8275, 0.9989, 0.0137], ["N", 0.662, 0.1599, 0.0139], ["N", 0.8328, 0.5007, 0.0136], ["N", 0.9988, 0.8355, 0.0152], ["N", 0.9979, 0.3361, 0.0137], ["Ga", 0.1654, 0.6656, 0.0558], ["Ga", 0.3335, 0.9994, 0.0569], ["Ga", 0.1659, 0.1673, 0.0564], ["Ga", 0.3333, 0.4992, 0.0556], ["Ga", 0.4988, 0.8327, 0.0561], ["Ga", 0.501, 0.3345, 0.0568], ["Ga", 0.6668, 0.6664, 0.0561], ["Ga", 0.8325, 0.0001, 0.0561], ["Ga", 0.6662, 0.1649, 0.0563], ["Ga", 0.8349, 0.5009, 0.0559], ["Ga", 0.9999, 0.8336, 0.0567], ["Ga", 0.0, 0.3345, 0.0554], ["N", 0.0, 0.5, 0.07], ["N", 0.1667, 0.8333, 0.07], ["N", 0.0, 0.0, 0.07], ["N", 0.1667, 0.3333, 0.07], ["N", 0.3333, 0.6667, 0.07], ["N", 0.3333, 0.1667, 0.07], ["N", 0.5, 0.5, 0.07], ["N", 0.6667, 0.8333, 0.07], ["N", 0.5, 0.0, 0.07], ["N", 0.6667, 0.3333, 0.07], ["N", 0.8333, 0.6667, 0.07], ["N", 0.8333, 0.1667, 0.07], ["Ga", 0.0, 0.5, 0.1123], ["Ga", 0.1667, 0.8333, 0.1123], ["Ga", 0.0, 0.0, 0.1123], ["Ga", 0.1667, 0.3333, 0.1123], ["Ga", 0.3333, 0.6667, 0.1123], ["Ga", 0.3333, 0.1667, 0.1123], ["Ga", 0.5, 0.5, 0.1123], ["Ga", 0.6667, 0.8333, 0.1123], ["Ga", 0.5, 0.0, 0.1123], ["Ga", 0.6667, 0.3333, 0.1123], ["Ga", 0.8333, 0.6667, 0.1123], ["Ga", 0.8333, 0.1667, 0.1123], ["N", 0.1667, 0.6667, 0.1262], ["N", 0.3333, 1.0, 0.1262], ["N", 0.1667, 0.1667, 0.1262], ["N", 0.3333, 0.5, 0.1262], ["N", 0.5, 0.8333, 0.1262], ["N", 0.5, 0.3333, 0.1262], ["N", 0.6667, 0.6667, 0.1262], ["N", 0.8333, 1.0, 0.1262], ["N", 0.6667, 0.1667, 0.1262], ["N", 0.8333, 0.5, 0.1262], ["N", 0.0, 0.8333, 0.1262], ["N", 1.0, 0.3333, 0.1262], ["Ga", 0.1667, 0.6667, 0.1685], ["Ga", 0.3333, 1.0, 0.1685], ["Ga", 0.1667, 0.1667, 0.1685], ["Ga", 0.3333, 0.5, 0.1685], ["Ga", 0.5, 0.8333, 0.1685], ["Ga", 0.5, 0.3333, 0.1685], ["Ga", 0.6667, 0.6667, 0.1685], ["Ga", 0.8333, 1.0, 0.1685], ["Ga", 0.6667, 0.1667, 0.1685], ["Ga", 0.8333, 0.5, 0.1685], ["Ga", 0.0, 0.8333, 0.1685], ["Ga", 1.0, 0.3333, 0.1685], ["N", 0.0, 0.5, 0.1824], ["N", 0.1667, 0.8333, 0.1824], ["N", 0.0, 0.0, 0.1824], ["N", 0.1667, 0.3333, 0.1824], ["N", 0.3333, 0.6667, 0.1824], ["N", 0.3333, 0.1667, 0.1824], ["N", 0.5, 0.5, 0.1824], ["N", 0.6667, 0.8333, 0.1824], ["N", 0.5, 0.0, 0.1824], ["N", 0.6667, 0.3333, 0.1824], ["N", 0.8333, 0.6667, 0.1824], ["N", 0.8333, 0.1667, 0.1824], ["Ga", 0.0, 0.5, 0.2247], ["Ga", 0.1667, 0.8333, 0.2247], ["Ga", 0.0, 0.0, 0.2247], ["Ga", 0.1667, 0.3333, 0.2247], ["Ga", 0.3333, 0.6667, 0.2247], ["Ga", 0.3333, 0.1667, 0.2247], ["Ga", 0.5, 0.5, 0.2247], ["Ga", 0.6667, 0.8333, 0.2247], ["Ga", 0.5, 0.0, 0.2247], ["Ga", 0.6667, 0.3333, 0.2247], ["Ga", 0.8333, 0.6667, 0.2247], ["Ga", 0.8333, 0.1667, 0.2247], ["N", 0.1667, 0.6667, 0.2385], ["N", 0.3333, 1.0, 0.2385], ["N", 0.1667, 0.1667, 0.2385], ["N", 0.3333, 0.5, 0.2385], ["N", 0.5, 0.8333, 0.2385], ["N", 0.5, 0.3333, 0.2385], ["N", 0.6667, 0.6667, 0.2385], ["N", 0.8333, 1.0, 0.2385], ["N", 0.6667, 0.1667, 0.2385], ["N", 0.8333, 0.5, 0.2385], ["N", 0.0, 0.8333, 0.2385], ["N", 1.0, 0.3333, 0.2385], ["H", 0.3333, 1.0, 0.2606], ["H", 0.1667, 0.1667, 0.2606], ["H", 0.3333, 0.5, 0.2606], ["H", 0.5, 0.8333, 0.2606], ["H", 0.6667, 0.6667, 0.2606], ["H", 0.6667, 0.1667, 0.2606], ["H", 0.8333, 0.5, 0.2606], ["H", 0.0, 0.8333, 0.2606], ["H", 1.0, 0.3333, 0.2606], ["N", 0.9712, 0.4764, 0.6468], ["O", 0.3259, 0.1102, 0.8494], ["Ta", 0.585, 0.9675, 0.8334], ["Al", 0.4882, 0.2058, 0.8314], ["O", 0.8, 0.5985, 0.866], ["O", 0.1964, 0.8001, 0.7424], ["O", 0.4317, 0.5778, 0.7964], ["O", 0.3547, 0.4467, 0.7471], ["Ta", 0.8473, 0.7736, 0.8808], ["O", 0.9452, 0.3015, 0.701], ["O", 0.404, 0.4924, 0.8526], ["O", 0.4537, 0.679, 0.6977], ["Al", 0.9814, 0.1564, 0.9434], ["O", 0.1662, 0.8777, 0.963], ["Ta", 0.7316, 0.258, 0.7871], ["O", 0.9793, 0.7582, 0.9124], ["O", 0.9605, 0.9439, 0.7529], ["O", 0.2834, 0.8952, 0.9076], ["O", 0.9167, 0.3541, 0.8564], ["O", 0.4713, 0.8102, 0.9094], ["O", 0.0472, 0.2236, 0.8577], ["O", 0.6401, 0.8687, 0.8054], ["O", 0.3296, 0.9032, 0.6865], ["O", 0.1671, 0.0073, 0.8056], ["O", 0.1956, 0.8265, 0.8565], ["Ta", 0.348, 0.3635, 0.7863], ["N", 0.1796, 0.2817, 0.8081], ["Al", 0.9109, 0.6028, 0.9363], ["O", 0.3746, 0.1773, 0.964], ["O", 0.3351, 0.685, 0.648], ["O", 0.9828, 0.0068, 0.9611], ["Al", 0.0344, 0.6394, 0.7322], ["O", 0.6731, 0.3019, 0.9613], ["N", 0.3071, 0.6454, 0.9593], ["N", 0.0406, 0.9532, 0.8665], ["O", 0.3131, 0.1226, 0.6492], ["O", 0.5163, 0.0033, 0.6454], ["O", 0.7368, 0.4292, 0.7915], ["Al", 0.4864, 0.6691, 0.662], ["Al", 0.7011, 0.4408, 0.883], ["N", 0.667, 0.8338, 0.6507], ["Al", 0.3547, 0.8566, 0.7631], ["N", 0.9905, 0.3333, 0.9135], ["O", 0.6692, 0.7679, 0.7431], ["Al", 0.0227, 0.8814, 0.9441], ["O", 0.7161, 0.7267, 0.9101], ["Ta", 0.8539, 0.6283, 0.7872], ["N", 0.4566, 0.1591, 0.9144], ["Ta", 0.0577, 0.1065, 0.7725], ["O", 0.7447, 0.0634, 0.8532], ["Al", 0.4257, 0.0649, 0.6671], ["Ta", 0.2204, 0.0111, 0.8847], ["O", 0.6278, 0.9726, 0.7036], ["Al", 0.4662, 0.8044, 0.9473], ["O", 0.5491, 0.4307, 0.9026], ["Al", 0.1622, 0.0994, 0.6717], ["O", 0.1239, 0.7704, 0.6453], ["O", 0.4343, 0.0132, 0.7411], ["Ta", 0.6216, 0.3737, 0.6812], ["Al", 0.2783, 0.9488, 0.7192], ["O", 0.1713, 0.0253, 0.9235], ["O", 0.9151, 0.0627, 0.9091], ["Ta", 0.8925, 0.1944, 0.8871], ["O", 0.4643, 0.3174, 0.8073], ["Al", 0.8018, 0.8445, 0.8163], ["Ta", 0.0384, 0.3541, 0.8299], ["Al", 0.5747, 0.73, 0.7774], ["O", 0.6248, 0.352, 0.6422], ["Al", 0.8381, 0.7937, 0.7336], ["O", 0.9352, 0.7847, 0.8165], ["O", 0.7545, 0.8162, 0.8528], ["Ta", 0.3746, 0.4004, 0.8873], ["Al", 0.8371, 0.8334, 0.662], ["O", 0.3112, 0.4746, 0.9131], ["Al", 0.3712, 0.601, 0.8302], ["O", 0.0037, 0.4855, 0.7474], ["O", 0.8013, 0.5048, 0.6907], ["N", 0.5794, 0.1203, 0.8113], ["O", 0.1287, 0.3124, 0.6443], ["O", 0.5509, 0.4972, 0.9586], ["Al", 0.9319, 0.3139, 0.7379], ["N", 0.9842, 0.5007, 0.9549], ["O", 0.0806, 0.6615, 0.6941], ["Ta", 0.5291, 0.3103, 0.9408], ["O", 0.4514, 0.9549, 0.9596], ["O", 0.3091, 0.857, 0.7991], ["Al", 0.6002, 0.1028, 0.7222], ["O", 0.8397, 0.1769, 0.9594], ["N", 0.5673, 0.1877, 0.6918], ["N", 0.9443, 0.0313, 0.8112], ["O", 0.909, 0.2954, 0.7988], ["O", 0.6154, 0.7902, 0.9609], ["O", 0.713, 0.6912, 0.7924], ["Ta", 0.1012, 0.0978, 0.8355], ["Al", 0.323, 0.0023, 0.9419], ["Ta", 0.9742, 0.3148, 0.6619], ["O", 0.4304, 0.7651, 0.8468], ["O", 0.8604, 0.8288, 0.6978], ["N", 0.2579, 0.1927, 0.7592], ["O", 0.4755, 0.3751, 0.704], ["Al", 0.662, 0.9954, 0.6637], ["O", 0.195, 0.6131, 0.8983], ["Al", 0.2298, 0.7388, 0.6691], ["O", 0.7814, 0.4449, 0.9165], ["Ta", 0.1431, 0.8295, 0.8175], ["O", 0.0343, 0.6499, 0.7998], ["N", 0.8498, 0.7013, 0.9597], ["Ta", 0.3009, 0.2922, 0.7219], ["Ta", 0.3296, 0.7786, 0.8838], ["O", 0.8483, 0.6875, 0.6467], ["O", 0.2473, 0.2139, 0.8848], ["O", 0.6075, 0.2852, 0.8624], ["N", 0.8927, 0.6709, 0.7482], ["Al", 0.8352, 0.3183, 0.9371], ["O", 0.1669, 0.24, 0.6931], ["O", 0.2381, 0.0694, 0.7045], ["Al", 0.5688, 0.1422, 0.8883], ["O", 0.0078, 0.2189, 0.753], ["O", 0.0059, 0.9903, 0.65], ["Al", 0.5549, 0.8029, 0.7219], ["O", 0.7227, 0.1813, 0.906], ["Ta", 0.1615, 0.4877, 0.9376], ["Al", 0.9476, 0.614, 0.6655], ["N", 0.8135, 0.1504, 0.648], ["O", 0.4907, 0.5262, 0.6475], ["N", 0.7359, 0.2103, 0.7485], ["O", 0.4676, 0.7916, 0.7564], ["N", 0.1346, 0.3232, 0.9586], ["O", 0.4834, 0.9935, 0.8663], ["Al", 0.6799, 0.6797, 0.9468], ["O", 0.1895, 0.5323, 0.8304]]}, "structure_after_r2scan": {"lattice_angstrom": [[9.567, 5.524, 0.0], [-9.567, 5.524, 0.0], [0.0, 0.0, 46.238]], "sites_fractional": [["Ga", 0.9956, 0.4952, 0.6065], ["Ga", 0.1597, 0.824, 0.6069], ["Ga", 0.0034, 0.0018, 0.6076], ["Ga", 0.1655, 0.3347, 0.6052], ["Ga", 0.3294, 0.666, 0.6069], ["Ga", 0.3331, 0.1624, 0.6078], ["Ga", 0.4985, 0.5, 0.6087], ["Ga", 0.6683, 0.8316, 0.6083], ["Ga", 0.5032, 0.9982, 0.605], ["Ga", 0.6637, 0.3343, 0.6041], ["Ga", 0.833, 0.6666, 0.6061], ["Ga", 0.8303, 0.1628, 0.6069], ["N", 0.1639, 0.6616, 0.5921], ["N", 0.3312, 0.9943, 0.5941], ["N", 0.169, 0.166, 0.5939], ["N", 0.3331, 0.5017, 0.5931], ["N", 0.5011, 0.8305, 0.5931], ["N", 0.4923, 0.3312, 0.5928], ["N", 0.6662, 0.6654, 0.5932], ["N", 0.835, 0.9974, 0.5933], ["N", 0.666, 0.1676, 0.5921], ["N", 0.8313, 0.5009, 0.5922], ["N", 0.0004, 0.8349, 0.5928], ["N", 0.9955, 0.329, 0.5917], ["Ga", 0.1666, 0.6657, 0.5505], ["Ga", 0.3328, 0.9992, 0.5511], ["Ga", 0.1669, 0.1663, 0.551], ["Ga", 0.3339, 0.5007, 0.551], ["Ga", 0.5005, 0.8324, 0.5508], ["Ga", 0.498, 0.3335, 0.5508], ["Ga", 0.6664, 0.6665, 0.5512], ["Ga", 0.8336, 0.9994, 0.5511], ["Ga", 0.6673, 0.1671, 0.5502], ["Ga", 0.8337, 0.5008, 0.5503], ["Ga", 0.0, 0.8337, 0.5508], ["Ga", 0.999, 0.3328, 0.5504], ["N", 0.0, 0.5, 0.5368], ["N", 0.1667, 0.8333, 0.5368], ["N", 0.0, 0.0, 0.5368], ["N", 0.1667, 0.3333, 0.5368], ["N", 0.3333, 0.6667, 0.5368], ["N", 0.3333, 0.1667, 0.5368], ["N", 0.5, 0.5, 0.5368], ["N", 0.6667, 0.8333, 0.5368], ["N", 0.5, 0.0, 0.5368], ["N", 0.6667, 0.3333, 0.5368], ["N", 0.8333, 0.6667, 0.5368], ["N", 0.8333, 0.1667, 0.5368], ["Ga", 0.0, 0.5, 0.4945], ["Ga", 0.1667, 0.8333, 0.4945], ["Ga", 0.0, 0.0, 0.4945], ["Ga", 0.1667, 0.3333, 0.4945], ["Ga", 0.3333, 0.6667, 0.4945], ["Ga", 0.3333, 0.1667, 0.4945], ["Ga", 0.5, 0.5, 0.4945], ["Ga", 0.6667, 0.8333, 0.4945], ["Ga", 0.5, 0.0, 0.4945], ["Ga", 0.6667, 0.3333, 0.4945], ["Ga", 0.8333, 0.6667, 0.4945], ["Ga", 0.8333, 0.1667, 0.4945], ["N", 0.1667, 0.6667, 0.4806], ["N", 0.3333, 1.0, 0.4806], ["N", 0.1667, 0.1667, 0.4806], ["N", 0.3333, 0.5, 0.4806], ["N", 0.5, 0.8333, 0.4806], ["N", 0.5, 0.3333, 0.4806], ["N", 0.6667, 0.6667, 0.4806], ["N", 0.8333, 1.0, 0.4806], ["N", 0.6667, 0.1667, 0.4806], ["N", 0.8333, 0.5, 0.4806], ["N", 0.0, 0.8333, 0.4806], ["N", 1.0, 0.3333, 0.4806], ["Ga", 0.1667, 0.6667, 0.4383], ["Ga", 0.3333, 1.0, 0.4383], ["Ga", 0.1667, 0.1667, 0.4383], ["Ga", 0.3333, 0.5, 0.4383], ["Ga", 0.5, 0.8333, 0.4383], ["Ga", 0.5, 0.3333, 0.4383], ["Ga", 0.6667, 0.6667, 0.4383], ["Ga", 0.8333, 1.0, 0.4383], ["Ga", 0.6667, 0.1667, 0.4383], ["Ga", 0.8333, 0.5, 0.4383], ["Ga", 0.0, 0.8333, 0.4383], ["Ga", 1.0, 0.3333, 0.4383], ["N", 0.0, 0.5, 0.4245], ["N", 0.1667, 0.8333, 0.4245], ["N", 0.0, 0.0, 0.4245], ["N", 0.1667, 0.3333, 0.4245], ["N", 0.3333, 0.6667, 0.4245], ["N", 0.3333, 0.1667, 0.4245], ["N", 0.5, 0.5, 0.4245], ["N", 0.6667, 0.8333, 0.4245], ["N", 0.5, 0.0, 0.4245], ["N", 0.6667, 0.3333, 0.4245], ["N", 0.8333, 0.6667, 0.4245], ["N", 0.8333, 0.1667, 0.4245], ["Ga", 0.0, 0.5, 0.3821], ["Ga", 0.1667, 0.8333, 0.3821], ["Ga", 0.0, 0.0, 0.3821], ["Ga", 0.1667, 0.3333, 0.3821], ["Ga", 0.3333, 0.6667, 0.3821], ["Ga", 0.3333, 0.1667, 0.3821], ["Ga", 0.5, 0.5, 0.3821], ["Ga", 0.6667, 0.8333, 0.3821], ["Ga", 0.5, 0.0, 0.3821], ["Ga", 0.6667, 0.3333, 0.3821], ["Ga", 0.8333, 0.6667, 0.3821], ["Ga", 0.8333, 0.1667, 0.3821], ["N", 0.1667, 0.6667, 0.3683], ["N", 0.3333, 1.0, 0.3683], ["N", 0.1667, 0.1667, 0.3683], ["N", 0.3333, 0.5, 0.3683], ["N", 0.5, 0.8333, 0.3683], ["N", 0.5, 0.3333, 0.3683], ["N", 0.6667, 0.6667, 0.3683], ["N", 0.8333, 1.0, 0.3683], ["N", 0.6667, 0.1667, 0.3683], ["N", 0.8333, 0.5, 0.3683], ["N", 0.0, 0.8333, 0.3683], ["N", 1.0, 0.3333, 0.3683], ["H", 0.3333, 1.0, 0.3462], ["H", 0.1667, 0.1667, 0.3462], ["H", 0.3333, 0.5, 0.3462], ["H", 0.5, 0.8333, 0.3462], ["H", 0.6667, 0.6667, 0.3462], ["H", 0.6667, 0.1667, 0.3462], ["H", 0.8333, 0.5, 0.3462], ["H", 0.0, 0.8333, 0.3462], ["H", 1.0, 0.3333, 0.3462], ["Ga", 0.0018, 0.5044, 0.9967], ["Ga", 0.1693, 0.838, 0.0012], ["Ga", 0.0003, 0.0022, 0.001], ["Ga", 0.1674, 0.3353, 0.9987], ["Ga", 0.3287, 0.6618, 0.9994], ["Ga", 0.336, 0.1698, 0.0033], ["Ga", 0.5069, 0.503, 0.9995], ["Ga", 0.6645, 0.8331, 0.0011], ["Ga", 0.4966, 0.9974, 0.9997], ["Ga", 0.673, 0.3333, 0.0026], ["Ga", 0.8405, 0.673, 0.9996], ["Ga", 0.8363, 0.1715, 0.9994], ["N", 0.1658, 0.6688, 0.0136], ["N", 0.3367, 0.0033, 0.015], ["N", 0.1683, 0.1693, 0.014], ["N", 0.338, 0.4988, 0.0132], ["N", 0.4974, 0.832, 0.0138], ["N", 0.5063, 0.3376, 0.0143], ["N", 0.6701, 0.6692, 0.014], ["N", 0.8319, 0.0018, 0.0134], ["N", 0.6658, 0.1625, 0.0136], ["N", 0.8363, 0.5032, 0.0136], ["N", 0.0035, 0.8387, 0.015], ["N", 0.0011, 0.3384, 0.0138], ["Ga", 0.1659, 0.6661, 0.0557], ["Ga", 0.3338, 0.9997, 0.0568], ["Ga", 0.1664, 0.1675, 0.0563], ["Ga", 0.3338, 0.4996, 0.0556], ["Ga", 0.4991, 0.8329, 0.056], ["Ga", 0.5013, 0.3349, 0.0566], ["Ga", 0.6673, 0.6667, 0.0561], ["Ga", 0.833, 0.0005, 0.056], ["Ga", 0.6666, 0.1652, 0.0561], ["Ga", 0.8353, 0.5014, 0.0559], ["Ga", 0.0004, 0.8339, 0.0565], ["Ga", 0.0003, 0.3348, 0.0555], ["N", 0.0, 0.5, 0.07], ["N", 0.1667, 0.8333, 0.07], ["N", 0.0, 0.0, 0.07], ["N", 0.1667, 0.3333, 0.07], ["N", 0.3333, 0.6667, 0.07], ["N", 0.3333, 0.1667, 0.07], ["N", 0.5, 0.5, 0.07], ["N", 0.6667, 0.8333, 0.07], ["N", 0.5, 0.0, 0.07], ["N", 0.6667, 0.3333, 0.07], ["N", 0.8333, 0.6667, 0.07], ["N", 0.8333, 0.1667, 0.07], ["Ga", 0.0, 0.5, 0.1123], ["Ga", 0.1667, 0.8333, 0.1123], ["Ga", 0.0, 0.0, 0.1123], ["Ga", 0.1667, 0.3333, 0.1123], ["Ga", 0.3333, 0.6667, 0.1123], ["Ga", 0.3333, 0.1667, 0.1123], ["Ga", 0.5, 0.5, 0.1123], ["Ga", 0.6667, 0.8333, 0.1123], ["Ga", 0.5, 0.0, 0.1123], ["Ga", 0.6667, 0.3333, 0.1123], ["Ga", 0.8333, 0.6667, 0.1123], ["Ga", 0.8333, 0.1667, 0.1123], ["N", 0.1667, 0.6667, 0.1262], ["N", 0.3333, 1.0, 0.1262], ["N", 0.1667, 0.1667, 0.1262], ["N", 0.3333, 0.5, 0.1262], ["N", 0.5, 0.8333, 0.1262], ["N", 0.5, 0.3333, 0.1262], ["N", 0.6667, 0.6667, 0.1262], ["N", 0.8333, 1.0, 0.1262], ["N", 0.6667, 0.1667, 0.1262], ["N", 0.8333, 0.5, 0.1262], ["N", 0.0, 0.8333, 0.1262], ["N", 1.0, 0.3333, 0.1262], ["Ga", 0.1667, 0.6667, 0.1685], ["Ga", 0.3333, 1.0, 0.1685], ["Ga", 0.1667, 0.1667, 0.1685], ["Ga", 0.3333, 0.5, 0.1685], ["Ga", 0.5, 0.8333, 0.1685], ["Ga", 0.5, 0.3333, 0.1685], ["Ga", 0.6667, 0.6667, 0.1685], ["Ga", 0.8333, 1.0, 0.1685], ["Ga", 0.6667, 0.1667, 0.1685], ["Ga", 0.8333, 0.5, 0.1685], ["Ga", 0.0, 0.8333, 0.1685], ["Ga", 1.0, 0.3333, 0.1685], ["N", 0.0, 0.5, 0.1824], ["N", 0.1667, 0.8333, 0.1824], ["N", 0.0, 0.0, 0.1824], ["N", 0.1667, 0.3333, 0.1824], ["N", 0.3333, 0.6667, 0.1824], ["N", 0.3333, 0.1667, 0.1824], ["N", 0.5, 0.5, 0.1824], ["N", 0.6667, 0.8333, 0.1824], ["N", 0.5, 0.0, 0.1824], ["N", 0.6667, 0.3333, 0.1824], ["N", 0.8333, 0.6667, 0.1824], ["N", 0.8333, 0.1667, 0.1824], ["Ga", 0.0, 0.5, 0.2247], ["Ga", 0.1667, 0.8333, 0.2247], ["Ga", 0.0, 0.0, 0.2247], ["Ga", 0.1667, 0.3333, 0.2247], ["Ga", 0.3333, 0.6667, 0.2247], ["Ga", 0.3333, 0.1667, 0.2247], ["Ga", 0.5, 0.5, 0.2247], ["Ga", 0.6667, 0.8333, 0.2247], ["Ga", 0.5, 0.0, 0.2247], ["Ga", 0.6667, 0.3333, 0.2247], ["Ga", 0.8333, 0.6667, 0.2247], ["Ga", 0.8333, 0.1667, 0.2247], ["N", 0.1667, 0.6667, 0.2385], ["N", 0.3333, 1.0, 0.2385], ["N", 0.1667, 0.1667, 0.2385], ["N", 0.3333, 0.5, 0.2385], ["N", 0.5, 0.8333, 0.2385], ["N", 0.5, 0.3333, 0.2385], ["N", 0.6667, 0.6667, 0.2385], ["N", 0.8333, 1.0, 0.2385], ["N", 0.6667, 0.1667, 0.2385], ["N", 0.8333, 0.5, 0.2385], ["N", 0.0, 0.8333, 0.2385], ["N", 1.0, 0.3333, 0.2385], ["H", 0.3333, 1.0, 0.2606], ["H", 0.1667, 0.1667, 0.2606], ["H", 0.3333, 0.5, 0.2606], ["H", 0.5, 0.8333, 0.2606], ["H", 0.6667, 0.6667, 0.2606], ["H", 0.6667, 0.1667, 0.2606], ["H", 0.8333, 0.5, 0.2606], ["H", 0.0, 0.8333, 0.2606], ["H", 1.0, 0.3333, 0.2606], ["N", 0.971, 0.4762, 0.6467], ["O", 0.3504, 0.0949, 0.8492], ["Ta", 0.6055, 0.9747, 0.8337], ["Al", 0.5049, 0.2093, 0.8307], ["O", 0.8086, 0.6026, 0.8653], ["O", 0.2103, 0.8045, 0.7419], ["O", 0.4483, 0.5822, 0.7958], ["O", 0.3551, 0.4455, 0.747], ["Ta", 0.8571, 0.7775, 0.8801], ["O", 0.9516, 0.3082, 0.701], ["O", 0.4186, 0.5052, 0.853], ["O", 0.4633, 0.6834, 0.6978], ["Al", 0.9897, 0.1613, 0.9435], ["O", 0.1754, 0.8837, 0.9625], ["Ta", 0.7498, 0.2651, 0.7871], ["O", 0.9897, 0.7648, 0.912], ["O", 0.9697, 0.9471, 0.7532], ["O", 0.2986, 0.8993, 0.9071], ["O", 0.9316, 0.3669, 0.8554], ["O", 0.488, 0.8149, 0.9094], ["O", 0.0607, 0.236, 0.8575], ["O", 0.6552, 0.8739, 0.8047], ["O", 0.3376, 0.9083, 0.6862], ["O", 0.1794, 0.0219, 0.8059], ["O", 0.207, 0.8246, 0.8568], ["Ta", 0.3587, 0.3647, 0.7861], ["N", 0.1928, 0.2888, 0.8084], ["Al", 0.9214, 0.6098, 0.936], ["O", 0.3803, 0.1833, 0.9637], ["O", 0.3412, 0.6882, 0.6481], ["O", 0.9934, 0.0129, 0.9607], ["Al", 0.0487, 0.6442, 0.7323], ["O", 0.6812, 0.3094, 0.9612], ["N", 0.3177, 0.6506, 0.9588], ["N", 0.0524, 0.9548, 0.8654], ["O", 0.3188, 0.1229, 0.6495], ["O", 0.5267, 0.0082, 0.6453], ["O", 0.754, 0.4357, 0.7913], ["Al", 0.4926, 0.6713, 0.662], ["Al", 0.711, 0.4464, 0.883], ["N", 0.674, 0.8357, 0.6507], ["Al", 0.3674, 0.8624, 0.763], ["N", 0.0013, 0.3483, 0.9129], ["O", 0.6805, 0.7709, 0.7422], ["Al", 0.0354, 0.8902, 0.9431], ["O", 0.7269, 0.7317, 0.9095], ["Ta", 0.8699, 0.6355, 0.787], ["N", 0.469, 0.1647, 0.9145], ["Ta", 0.0699, 0.1094, 0.7727], ["O", 0.7681, 0.0753, 0.8525], ["Al", 0.4364, 0.07, 0.6669], ["Ta", 0.2326, 0.0097, 0.8832], ["O", 0.6383, 0.9771, 0.7035], ["Al", 0.4764, 0.8103, 0.947], ["O", 0.5578, 0.4334, 0.9024], ["Al", 0.1672, 0.0975, 0.6719], ["O", 0.1287, 0.7714, 0.6452], ["O", 0.4473, 0.0184, 0.7409], ["Ta", 0.6246, 0.3769, 0.6809], ["Al", 0.2913, 0.9554, 0.7192], ["O", 0.1856, 0.0321, 0.9222], ["O", 0.9321, 0.0777, 0.9086], ["Ta", 0.9063, 0.208, 0.8866], ["O", 0.4756, 0.3188, 0.8075], ["Al", 0.8141, 0.8508, 0.8155], ["Ta", 0.0554, 0.3667, 0.8293], ["Al", 0.5884, 0.7343, 0.7769], ["O", 0.6241, 0.3451, 0.6422], ["Al", 0.8505, 0.7977, 0.7333], ["O", 0.9502, 0.795, 0.8159], ["O", 0.7655, 0.8216, 0.8522], ["Ta", 0.3843, 0.4003, 0.8858], ["Al", 0.8447, 0.836, 0.662], ["O", 0.3097, 0.4577, 0.9128], ["Al", 0.3867, 0.6085, 0.8291], ["O", 0.0221, 0.4919, 0.7475], ["O", 0.8035, 0.5089, 0.6905], ["N", 0.5986, 0.1256, 0.8115], ["O", 0.1395, 0.328, 0.6441], ["O", 0.5586, 0.5037, 0.9585], ["Al", 0.9482, 0.3199, 0.7381], ["N", 0.9931, 0.5066, 0.9551], ["O", 0.0872, 0.6628, 0.6939], ["Ta", 0.535, 0.3146, 0.941], ["O", 0.4597, 0.9595, 0.9595], ["O", 0.3198, 0.8697, 0.7986], ["Al", 0.6135, 0.109, 0.7222], ["O", 0.8484, 0.1838, 0.9591], ["N", 0.5754, 0.1929, 0.6923], ["N", 0.9521, 0.0402, 0.8107], ["O", 0.9282, 0.3027, 0.7977], ["O", 0.625, 0.7957, 0.9608], ["O", 0.7291, 0.6983, 0.7915], ["Ta", 0.1057, 0.1038, 0.8354], ["Al", 0.3328, 0.0078, 0.9411], ["Ta", 0.9814, 0.3194, 0.6621], ["O", 0.4458, 0.7717, 0.8459], ["O", 0.8763, 0.8345, 0.6976], ["N", 0.2702, 0.1948, 0.7597], ["O", 0.4757, 0.3739, 0.7038], ["Al", 0.6712, 0.9986, 0.6637], ["O", 0.216, 0.6179, 0.8979], ["Al", 0.2363, 0.743, 0.6691], ["O", 0.794, 0.4535, 0.9161], ["Ta", 0.1573, 0.8424, 0.8181], ["O", 0.0512, 0.6631, 0.7996], ["N", 0.859, 0.7073, 0.9594], ["Ta", 0.301, 0.2911, 0.7216], ["Ta", 0.3485, 0.7842, 0.8833], ["O", 0.8529, 0.689, 0.6466], ["O", 0.2635, 0.2139, 0.8788], ["O", 0.6202, 0.291, 0.8623], ["N", 0.9066, 0.6757, 0.7478], ["Al", 0.8446, 0.3262, 0.9367], ["O", 0.168, 0.2381, 0.6921], ["O", 0.2422, 0.0711, 0.7052], ["Al", 0.5805, 0.1486, 0.888], ["O", 0.0292, 0.2262, 0.7518], ["O", 0.0124, 0.992, 0.6495], ["Al", 0.5653, 0.8073, 0.7218], ["O", 0.736, 0.1909, 0.9056], ["Ta", 0.1719, 0.4924, 0.9373], ["Al", 0.9526, 0.6161, 0.6655], ["N", 0.8233, 0.1525, 0.6479], ["O", 0.4975, 0.5279, 0.6476], ["N", 0.7511, 0.2151, 0.7486], ["O", 0.4802, 0.7967, 0.7565], ["N", 0.1408, 0.3283, 0.9587], ["O", 0.5084, 0.9966, 0.8672], ["Al", 0.6892, 0.6855, 0.9462], ["O", 0.2062, 0.5446, 0.8285]]}, "definitions": "The barrier for holes is the channel's valence edge less the insulator's, and that for electrons is the insulator's conduction edge less the channel's. By our own rule, the glass's valence edge passes over one filled level for every 20 anions, which in oxides usually puts it 0.2 to 0.7 eV under the highest, and with nitrogen can put it further. Its conduction edge passes over up to as many empty levels that are spread over fewer than ten atoms.", "run_times": ["r²SCAN and HSE06 on the channel's crystal (4 atoms): 11 s on 16 vCPUs (Intel Xeon).", "melt, quench and vibrations of the glass with PET-MAD, 6 runs (109 atoms): 1,528 to 2,719 s each on 4 vCPUs (AMD EPYC).", "r²SCAN relaxation of the glass in the DFT code, 6 runs (109 atoms): 95 to 395 s each on 16 vCPUs (AMD EPYC).", "levels of the glass in the DFT code, once with HSE06 and twice with dielectric-dependent PBE0, 6 runs (109 atoms): 181 to 647 s each on 16 vCPUs (AMD EPYC, Intel Xeon).", "melt and quench of the insulator on the channel with PET-MAD, 10 runs (299 atoms): 1,351 to 4,237 s each on 16 vCPUs (AMD EPYC).", "r²SCAN relaxation of the stack in the DFT code, 10 runs (389 atoms): 424 to 868 s each on 16 vCPUs (AMD EPYC, Intel Xeon)."]}